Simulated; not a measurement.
{"formula": "La3SbS6", "space_group": "Cmc2_1", "property": "point defect", "of": {"defect": "interstitial S"}, "method": {"name": "HSE06 supercell at one k-point, with the atoms held where r²SCAN+rVV10 left them after a search in PBEsol, and corrected for its size", "program": "VASP 6.6.1, with our DFT code for the band gap and the permittivities, and pydefect 0.10.1 for the correction"}, "notes": ["Charges from 0 to −2 were calculated, in a supercell of 60 atoms whose images lie 11.3 Å apart. There, at one mean-value k-point, away from Γ, VASP relaxed nine defect structures with PBEsol, and then, with r²SCAN+rVV10, the best at each charge that the defect held. A relaxation stops, often at its first step in the second functional, once it is predicted to gain under 4 meV more in the first or 8 meV in the second, and that gain is counted. One that runs out of steps may have up to 50 meV left. The size correction (after Kumagai and Oba) uses a static permittivity of 14 to 35 by axis.", "Only its likeliest places were calculated, so a lower one may have been missed. Only the nearest neighbours are listed, so longer bonds may be left out.", "The remaining notes are on the crystal's structure and ground state.", "The gap in r²SCAN+rVV10 is typically 20 to 30% too narrow, by our tests."], "caution": "Some of these results are doubtful; see the notes after them.", "structure": {"cell": {"a": 11.065, "b": 13.846, "c": 7.078}, "sites": [["La", "4a", 0, 0.0998, 0], ["La", "8b", 0.186, 0.3979, 0.0814], ["Sb", "4a", 0, 0.326, 0.6091], ["S", "4a", 0, 0.2699, 0.2306], ["S", "4a", 0, 0.4849, 0.8358], ["S", "8b", 0.162, 0.2412, 0.7846], ["S", "8b", 0.1638, 0.024, 0.2892]], "relaxed_in": "r²SCAN+rVV10", "starting_structure": "a calculated one from the Alexandria database"}, "values": {"host_band_gap_eV": 1.99, "stable_charges": null, "transition_levels": [{"charges": "0/-2", "above_valence_band_eV": null, "below_conduction_band_eV": null}]}, "ground_state": {"method": "r²SCAN+rVV10", "program": "our DFT code", "energy_above_hull_meV_per_atom": 49, "magnetic_order": "none"}, "notes_on_the_results": {"notes": ["VASP then ran HSE06 on two of the defect's structures and on the perfect cell, with the atoms held. Those are the states that were stable in r²SCAN or might become so, and the hybrid hasn't tested any other charge. The valence-band top is the perfect cell's highest level, moved by r²SCAN's step from its k-point to the true top, and the gap of 2.0 eV is HSE06's by our DFT code. These values leave out spin–orbit coupling, which narrows the ground state's gap by 0.02 eV.", "As the Fermi level rises through the gap, the defect's charge seems to go from 0 to −2. (0/−2) isn't settled: at a charge of −1, not every starting structure settled in the search for a distortion that traps its hole. Whatever that state's energy, the charges 0 and −2 cross 1.14 eV above the valence-band top and 0.85 eV below the conduction-band bottom. The charge of 0 may not be stable at all, since the state at a charge of −1 may lie lower. No positive state was found to be stable in the gap.", "Counting from the valence-band top, the study from r²SCAN+rVV10's energies, in the same gap, has (0/−2) unsettled at 1.05 eV.", "At a charge of −2, it has 1 Sb at 2.51 Å, 1 S at 2.79 Å and 3 La at 2.84 to 3.03 Å, and one S atom has moved 1.1 Å away from it. At a charge of 0, it has 1 S at 2.06 Å and 1 Sb at 2.48 Å, and one S atom has moved 0.9 Å away from it.", "At a charge of 0 at least one starting structure didn't settle, or rearranged the whole cell, and is left out. Much of the conduction-band bottom lies on La, whose 4f levels r²SCAN+rVV10 misplaces, so the defect's levels are less sure than usual. No run was made at a positive charge, since the search stops where PBEsol shows no level of the defect's own for more holes, so such a state isn't ruled out. Not every starting structure settled in the search for a distortion that traps a hole at a charge of −2, so a lower state at a charge of −1 may have been missed."], "on_the_method": {"known_error": "This sort of defect wasn't checked systematically, but donors' levels deeper than 0.1 eV were 0.3 eV from measured ones on average, and anion vacancies' 0.5 eV."}}, "run_times": {"this_property": ["Our DFT code, r²SCAN single point (20 atoms, 16 k-points): 22 s on 4 vCPUs (AMD EPYC).", "Our DFT code, r²SCAN single point (20 atoms, 90 k-points): 33 s on 16 vCPUs (Intel Xeon).", "Our DFT code, r²SCAN single point with band energies, 2 runs (20 atoms, 16 k-points): 20 s (bands at 40 k-points) and 33 s (bands at 48 k-points) on 16 vCPUs (AMD EPYC).", "Our DFT code, HSE06 single point with band energies (20 atoms, 16 k-points, bands at 4 k-points): 3.6 min on 16 vCPUs (AMD EPYC).", "Our DFT code, r²SCAN single point with band energies (20 atoms, 36 k-points, bands at 4 k-points): 49 s on 4 vCPUs (Intel Xeon).", "Our DFT code, r²SCAN DFPT Γ-point phonons, permittivity and Born charges with their ground state (20 atoms, 32 k-points, further k-points of its own for the field's response): 68 s on 16 vCPUs (AMD EPYC).", "pydefect, finite-size charge corrections, 16 runs: 2 to 6 s each on 4 vCPUs (AMD EPYC), summing to 51 s.", "Its runs, timed or not, include those on the perfect crystal, and the semilocal search for the defect's structures."]}}